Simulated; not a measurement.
{"formula": "Tl2Mn3O8", "space_group": "C2/m", "property": "plasma frequency and Fermi velocity", "method": {"name": "r²SCAN+U (U = 1.7 eV on Mn)", "program": "The DFT code and BoltzTraP2 26.3.1", "known_error": "In our tests on 28 metals, its plasma frequencies missed the measured ones by 13% in the median and were mostly too high, most of all in the magnets Fe and FeSn, at 1.7 and 2.6 times the measured."}, "notes": ["BoltzTraP2 interpolated the bands from 518 irreducible k-points. The sums over the Fermi surface are at 300 K, without spin–orbit coupling. The plasma frequency is Drude's, unscreened. All electrons are taken to have one mean free path λ, which isn't calculated. Correlations that make electrons heavier are left out.", "These figures depend on the U, and this method can leave a real Mott insulator metallic.", "These are the figures of the magnetic order that is given, and can change much with that order.", "The remaining notes are on the crystal's structure and ground state.", "r²SCAN+U can choose the wrong magnetic order, or give one to a crystal that really has none."], "caution": "Some of these results are doubtful; see the notes after them.", "values": {"plasma_frequency_eV": 0.76, "rms_fermi_velocity_1e5_m_per_s": 1.61, "resistivity_times_mean_free_path_1e-16_ohm_m2": 157, "lowest_plasma_frequency_eV": 0.23, "highest_plasma_frequency_eV": 1.01, "resistivity_times_mean_free_path_along_best_axis_1e-16_ohm_m2": 92.6, "resistivity_times_mean_free_path_along_worst_axis_1e-16_ohm_m2": null}, "structure": {"cell": {"a": 10.849, "b": 6.079, "c": 5.027, "beta": 108.39}, "sites": [["Tl", "4i", 0.2823, 0, 0.8453], ["Mn", "2a", 0, 0, 0], ["Mn", "4h", 0, 0.2514, 0.5], ["O", "4i", 0.0957, 0, 0.3885], ["O", "4i", 0.4075, 0, 0.588], ["O", "8j", 0.1146, 0.2243, 0.8724]], "relaxed_in": "r²SCAN+U (U = 1.7 eV on Mn)", "starting_structure": "a calculated one from the Alexandria database"}, "ground_state": {"method": "r²SCAN+U", "program": "dft", "energy_above_hull_meV_per_atom": 54, "magnetic_order": "antiferromagnetic", "kind_of_order_is_decided_in_this_method": false}, "notes_on_the_results": {"notes": ["The plasma frequency is 1.01 eV along c, 0.80 along b and 0.23 normal to the bc plane, with a root mean square of 0.76. On their own k-mesh, these sums have 0.10 states per eV and atom at the Fermi level.", "The resistivity times λ is 92.6 × 10⁻¹⁶ Ω m² at 2° from c, 133 along b and 1300 at 2° from the normal to the bc plane, with a harmonic mean of 157. A product of over 999 isn't given as a value, since it is only rough, and the k-mesh's noise can make it far too low.", "In this method it has few carriers, whose number rests on a slight overlap of the bands, so these figures are only rough.", "The remaining notes are on the crystal's structure and ground state.", "Another structure of this formula, one from Alexandria in space group C2/m too, with much the same sites, lies 12 meV per atom below the crystal.", "The crystal comes out as a metal with its U, which suits insulators: a U favours moments, and an order of charges or orbitals that would open a gap can be missed."]}, "run_times": {"this_property": ["r²SCAN+U single point with band energies, 5 runs (26 atoms, 288 k-points, spin-polarised): from 64 s (bands at 76 k-points) to 3.3 min (bands at 518 k-points) on 16 vCPUs (Intel Xeon), summing to 12 min.", "BoltzTraP2, band interpolation and Boltzmann transport, 3 runs (26 atoms, 8 bands): from 3 s (76 irreducible k-points) to 3 s (518 irreducible k-points) on 4 vCPUs (Intel Xeon), summing to 9 s.", "Together these used 3.2 vCPU-hours."]}}